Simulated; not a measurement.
{"material": "amorphous SiO₂/largely crystalline HfO₂ with an oxide layer of 75% Dy and 25% Ti", "family": "dipole layers between amorphous silica and largely crystalline hafnia", "design": {"dopant": "Dy", "codopant": "Ti", "share": 25}, "added_cations_1e14_per_cm2": {"Dy": 5.44, "Ti": 1.81}, "method": "Learned potentials made this structure. NEP89 quenched the two films, and PET-MAD relaxed them, and then, with every mass set to 25 u, melted the middle of the stack at 5000 K, held it at 3200 K for 4.5 ps, cooled it to 1400 K in 9 ps and then to 100 K, and relaxed it. r²SCAN in our DFT code at 500 eV (PAW, Γ point, dipole correction) then relaxed it for up to 12 steps, towards 0.12 eV/Å. Atoms tagged 0 stayed where the potentials put them, and those tagged 2 moved as one body. The undoped stacks' and crystalline oxides' values were calculated beforehand in our DFT code, with the same PAW files. A threshold shift is the vacuum step of a blank, which is the same stack with a layer of HfO₂, less this stack's. The learned potential is poor for open 4f shells, so it melted Y in place of Dy, and only the DFT relaxation tells the two apart. There Dy is trivalent, with its 4f electrons held in the core, so their levels are left out of the gap.", "check_against_measurements": "This method missed its check: for six elements, differences between mean shifts were 0.32 V off, where 0.25 was allowed and predicting no change gives 0.44. That supports a large change's direction, and not its size. The other quantities are unchecked. Measured with Dy alone, in other stacks: about −0.25 V from a 1 nm cap, of which an unknown share reached the interface (Van Elshocht et al., Journal of Vacuum Science and Technology B 27, 209, 2009). Measured with Ti alone, in other stacks: about +0.25 V for 1 nm of its oxide (Maeng et al., Applied Physics Letters 96, 082905, 2010).", "limits": "There is no silicon channel, gate metal or fixed charge, and the layer was put at the interface by hand. The potentials have no explicit long-range electrostatics. PET-MAD's energies favour large dipoles more than r²SCAN's do, so it probably exaggerates differences between layers. The slab's free faces can set its gap. The melt's height is fixed by an assumed volume for each oxide, which the added thickness mostly repeats.", "note": "This is one small glass. Its step scatters from glass to glass by 0.6 to 1.2 V, depending on the layer, so only the mean of many is a prediction. A state's shares are as our DFT code divides it among the atoms, and another division would give other shares.", "caution": "Some of these results are doubtful; see the notes after them.", "zero_of_the_shifts": "The blank only adds HfO₂ to HfO₂, which should shift nothing, yet its vacuum step lies 0.26 ± 0.05 V from that of the stack with no layer, for an unknown cause. So the zero of these shifts is unsure by about that much, and those from the blank were mostly more negative than the measured ones. This layer's mean shift is negative from the blank and positive from the stack with no layer, so the calculation doesn't show which way it moves a threshold.", "threshold_shift_of_all_cells_V": {"mean": -0.188, "standard_error": 0.069, "cells": 127, "mean_from_the_stack_with_no_layer": 0.077}, "r2SCAN": {"vacuum_step_hafnia_less_silica_eV": -1.15, "slab_gap_eV": 3.284, "highest_filled_state_shares": {"O": 0.95, "Si": 0.0, "Hf": 0.05, "Ti": 0.0, "Dy": 0.0}, "lowest_empty_state_shares": {"O": 0.24, "Si": 0.01, "Hf": 0.06, "Ti": 0.69, "Dy": 0.0}, "threshold_shift_V": -0.641, "largest_force_left_eV_per_angstrom": 0.078, "dopants": {"Dy": {"effective_coordination_number": 5.13, "oxygen_bond_angstrom": 2.27, "share_of_its_oxygens_on_Si": 0.73, "share_of_its_oxygens_on_Hf": 0.38}, "Ti": {"effective_coordination_number": 5.12, "oxygen_bond_angstrom": 1.927, "share_of_its_oxygens_on_Si": 0.3, "share_of_its_oxygens_on_Hf": 0.8}}, "Si_O_Si_bridges": 37, "oxygens_on_one_Si": 22, "O_O_bonds": 0}, "structure_from_the_learned_potentials": {"cell_angstrom": [10.5, 10.5, 29.0], "elements": "O O Si O Si O Si O O O O Si O Si O O Si O O O O O O Si O O O O Si O O O Si Si Si O O Si O O Si O Si O O Si Si O O Si O Si Si O Si Si O O O O O O O O O O O Si O O Si Si Hf O O Hf O Hf Hf O O O O O O Hf O Hf O O O O O Hf Hf O Hf Hf O O Hf Hf O O Hf Hf Hf O O Hf O Hf O O O O O O Hf Hf O O O Hf O Hf O O O O O O O O O O O O Hf O O O Hf Hf O O Ti O O Dy O O O Dy O Ti O O Dy O O Dy Dy O Dy", "tags": "111000110001001010101111110011110111101001001100010100001011100110110101222222112212222211212222122111211211212111222212121211211121111121121121111111111111111111111", "positions_angstrom": [[8.288, 4.671, 10.494], [3.477, 5.81, 9.807], [3.322, 1.615, 16.329], [10.055, 2.446, 8.931], [4.059, 4.326, 5.981], [10.076, 6.903, 7.773], [4.87, 6.384, 10.372], [7.138, 5.92, 12.641], [9.13, 8.247, 5.894], [6.52, 6.773, 7.736], [8.006, 0.011, 5.826], [1.868, 8.808, 13.858], [5.602, 4.932, 5.915], [1.937, 6.441, 5.673], [1.136, 7.516, 9.725], [5.473, 0.71, 6.564], [5.65, 6.175, 13.253], [7.048, 4.171, 7.968], [8.627, 7.922, 15.508], [9.766, 10.467, 7.679], [8.912, 0.275, 10.13], [5.384, 7.83, 9.731], [3.843, 3.127, 9.646], [3.313, 1.574, 9.462], [5.913, 5.236, 10.093], [6.716, 9.866, 11.169], [3.003, 5.303, 5.135], [2.064, 6.485, 7.298], [0.587, 4.356, 12.683], [9.647, 5.243, 12.627], [1.509, 4.157, 9.158], [3.95, 0.095, 16.204], [3.913, 1.186, 6.408], [8.214, 9.419, 10.785], [7.01, 4.126, 9.602], [1.123, 5.503, 16.372], [4.803, 6.858, 11.96], [9.46, 9.825, 6.189], [0.392, 3.363, 11.392], [7.665, 1.368, 8.021], [1.809, 9.397, 5.931], [8.073, 8.094, 9.785], [6.841, 5.403, 6.913], [6.835, 9.361, 7.94], [6.633, 2.671, 10.056], [0.786, 2.898, 9.902], [6.793, 7.977, 8.795], [0.389, 10.054, 5.405], [3.007, 0.001, 5.698], [0.95, 0.299, 15.536], [3.948, 2.685, 5.689], [3.102, 4.433, 8.999], [1.074, 7.456, 8.134], [0.328, 6.162, 5.368], [9.141, 1.09, 8.695], [9.542, 6.713, 6.246], [1.662, 1.537, 16.302], [3.537, 4.511, 7.462], [3.824, 1.845, 17.885], [1.023, 3.603, 14.005], [0.297, 8.281, 13.94], [3.166, 1.264, 7.853], [1.465, 8.93, 7.494], [1.773, 1.615, 10.009], [4.871, 4.87, 13.804], [2.218, 7.992, 5.169], [1.638, 5.609, 12.559], [8.144, 4.721, 12.142], [8.254, 5.712, 6.133], [6.876, 9.571, 15.184], [6.946, 0.243, 7.07], [6.384, 0.429, 14.421], [9.874, 8.786, 23.427], [2.87, 2.288, 21.859], [8.119, 4.692, 23.854], [8.122, 0.878, 22.339], [9.868, 2.29, 21.856], [4.621, 0.878, 22.342], [4.701, 5.055, 18.619], [6.866, 9.074, 17.976], [2.87, 7.536, 21.842], [1.122, 9.93, 23.859], [5.216, 0.289, 13.263], [8.125, 9.934, 23.86], [9.872, 5.009, 22.04], [6.372, 8.787, 23.431], [6.37, 10.263, 22.05], [1.123, 6.124, 22.322], [1.5, 1.107, 19.962], [8.12, 6.312, 20.076], [4.618, 9.934, 23.865], [1.037, 6.333, 20.066], [9.877, 7.536, 21.84], [2.872, 3.542, 23.44], [6.371, 3.545, 23.435], [8.12, 2.248, 23.811], [3.039, 2.396, 19.728], [9.87, 3.543, 23.438], [9.873, 10.263, 22.044], [2.9, 9.742, 18.426], [4.971, 10.309, 18.129], [6.678, 7.607, 16.207], [4.623, 2.246, 23.816], [2.549, 4.147, 18.812], [6.497, 7.842, 19.744], [1.122, 0.877, 22.338], [8.109, 5.234, 18.16], [9.852, 9.052, 18.23], [1.122, 7.488, 23.798], [9.871, 7.728, 19.769], [1.122, 4.686, 23.856], [0.844, 5.108, 18.321], [4.375, 4.994, 16.688], [4.812, 8.954, 19.731], [6.372, 5.01, 22.034], [8.124, 7.494, 23.793], [6.367, 2.289, 21.855], [2.874, 5.007, 22.042], [2.899, 8.042, 19.767], [8.122, 6.127, 22.32], [1.059, 8.964, 20.022], [4.623, 4.691, 23.856], [4.798, 8.4, 16.895], [2.871, 8.785, 23.43], [10.025, 0.94, 18.222], [8.318, 10.469, 18.691], [1.117, 2.243, 23.812], [4.436, 6.458, 20.093], [7.755, 0.514, 13.434], [7.978, 1.2, 20.242], [6.374, 7.54, 21.841], [6.286, 6.551, 18.196], [6.57, 1.075, 18.15], [6.569, 3.91, 18.437], [4.706, 3.61, 20.065], [9.697, 4.052, 18.402], [4.625, 7.493, 23.793], [7.457, 5.531, 16.259], [6.32, 2.321, 19.752], [2.872, 10.261, 22.046], [5.769, 7.231, 14.46], [4.697, 1.048, 20.109], [4.622, 6.126, 22.321], [8.818, 9.428, 14.116], [3.737, 2.81, 15.362], [2.556, 7.888, 15.044], [3.06, 8.632, 16.729], [1.188, 9.554, 16.61], [7.595, 3.355, 12.756], [5.891, 3.844, 15.523], [1.87, 10.388, 14.244], [8.18, 8.961, 20.141], [9.91, 0.238, 15.124], [2.662, 4.732, 14.893], [4.184, 0.554, 10.345], [0.879, 10.341, 18.628], [2.456, 7.298, 17.9], [2.422, 8.589, 12.372], [0.131, 7.506, 16.224], [9.103, 8.886, 12.055], [9.762, 6.57, 18.03], [6.63, 1.61, 11.807], [0.531, 7.3, 11.705], [6.299, 1.765, 15.273], [4.556, 9.413, 11.649]]}, "structure_after_r2SCAN": {"cell_angstrom": [10.5, 10.5, 29.0], "elements": "O O Si O Si O Si O O O O Si O Si O O Si O O O O O O Si O O O O Si O O O Si Si Si O O Si O O Si O Si O O Si Si O O Si O Si Si O Si Si O O O O O O O O O O O Si O O Si Si Hf O O Hf O Hf Hf O O O O O O Hf O Hf O O O O O Hf Hf O Hf Hf O O Hf Hf O O Hf Hf Hf O O Hf O Hf O O O O O O Hf Hf O O O Hf O Hf O O O O O O O O O O O O Hf O O O Hf Hf O O Ti O O Dy O O O Dy O Ti O O Dy O O Dy Dy O Dy", "tags": "111000110001001010101111110011110111101001001100010100001011100110110101222222112212222211212222122111211211212111222212121211211121111121121121111111111111111111111", "positions_angstrom": [[8.283, 4.559, 10.522], [3.472, 5.824, 9.772], [3.59, 1.54, 16.049], [10.055, 2.446, 8.931], [4.059, 4.326, 5.981], [10.076, 6.903, 7.773], [4.869, 6.396, 10.304], [7.178, 5.961, 12.521], [9.13, 8.247, 5.894], [6.52, 6.773, 7.736], [8.006, 0.011, 5.826], [1.99, 8.869, 13.653], [5.602, 4.932, 5.915], [1.937, 6.441, 5.673], [1.161, 7.504, 9.712], [5.473, 0.71, 6.564], [5.682, 6.201, 13.117], [7.048, 4.171, 7.968], [8.832, 7.88, 15.337], [9.766, 10.467, 7.679], [8.935, 0.26, 10.115], [5.358, 7.852, 9.669], [3.84, 3.151, 9.643], [3.334, 1.596, 9.457], [5.932, 5.262, 10.059], [6.732, 9.835, 11.078], [3.003, 5.303, 5.135], [2.064, 6.485, 7.298], [0.578, 4.262, 12.676], [9.61, 5.086, 12.709], [1.5, 4.156, 9.16], [4.162, -0.005, 15.926], [3.913, 1.186, 6.408], [8.239, 9.396, 10.739], [6.994, 4.107, 9.596], [1.38, 5.467, 16.109], [4.821, 6.91, 11.873], [9.46, 9.825, 6.189], [0.348, 3.312, 11.366], [7.665, 1.368, 8.021], [1.809, 9.397, 5.931], [8.089, 8.06, 9.755], [6.841, 5.403, 6.913], [6.835, 9.361, 7.94], [6.574, 2.659, 10.025], [0.79, 2.88, 9.89], [6.793, 7.977, 8.795], [0.389, 10.054, 5.405], [3.007, 0.001, 5.698], [1.125, 0.353, 15.343], [3.948, 2.685, 5.689], [3.086, 4.438, 8.991], [1.074, 7.456, 8.134], [0.328, 6.162, 5.368], [9.141, 1.09, 8.695], [9.542, 6.713, 6.246], [1.922, 1.538, 16.11], [3.537, 4.511, 7.462], [4.13, 1.756, 17.592], [1.123, 3.46, 13.924], [0.431, 8.334, 13.792], [3.166, 1.264, 7.853], [1.465, 8.93, 7.494], [1.797, 1.614, 10.004], [4.908, 4.865, 13.564], [2.218, 7.992, 5.169], [1.604, 5.532, 12.508], [8.111, 4.667, 12.16], [8.254, 5.712, 6.133], [7.04, 9.487, 15.033], [6.946, 0.243, 7.07], [6.476, 0.323, 14.302], [10.152, 8.655, 23.126], [3.149, 2.158, 21.557], [8.398, 4.562, 23.552], [8.401, 0.748, 22.037], [10.147, 2.16, 21.554], [4.9, 0.748, 22.04], [5.002, 4.904, 18.328], [7.136, 8.924, 17.715], [3.149, 7.406, 21.54], [1.401, 9.8, 23.558], [5.27, 0.171, 13.186], [8.404, 9.804, 23.558], [10.151, 4.878, 21.738], [6.651, 8.657, 23.13], [6.649, 10.132, 21.748], [1.402, 5.993, 22.02], [1.769, 0.996, 19.7], [8.384, 6.181, 19.781], [4.897, 9.803, 23.563], [1.309, 6.21, 19.777], [10.156, 7.406, 21.538], [3.151, 3.411, 23.138], [6.65, 3.414, 23.133], [8.398, 2.118, 23.509], [3.31, 2.287, 19.436], [10.149, 3.412, 23.136], [10.152, 10.132, 21.742], [3.156, 9.676, 18.179], [5.22, 10.204, 17.879], [6.901, 7.488, 16.014], [4.902, 2.116, 23.514], [2.809, 4.022, 18.51], [6.766, 7.713, 19.459], [1.401, 0.747, 22.036], [8.393, 5.088, 17.848], [10.144, 8.911, 17.93], [1.4, 7.357, 23.496], [10.138, 7.599, 19.486], [1.401, 4.556, 23.554], [1.112, 5.002, 18.03], [4.653, 4.841, 16.413], [5.082, 8.834, 19.464], [6.651, 4.879, 21.732], [8.403, 7.364, 23.491], [6.646, 2.159, 21.553], [3.152, 4.876, 21.74], [3.161, 7.939, 19.48], [8.401, 5.997, 22.018], [1.319, 8.853, 19.765], [4.902, 4.56, 23.554], [5.01, 8.305, 16.709], [3.15, 8.654, 23.128], [10.29, 0.819, 17.962], [8.582, 10.337, 18.408], [1.396, 2.113, 23.51], [4.694, 6.335, 19.772], [7.822, 0.479, 13.283], [8.257, 1.071, 19.948], [6.652, 7.409, 21.539], [6.559, 6.416, 17.911], [6.844, 0.93, 17.884], [6.869, 3.79, 18.21], [4.967, 3.474, 19.785], [9.985, 3.925, 18.086], [4.904, 7.363, 23.491], [7.689, 5.402, 15.959], [6.594, 2.187, 19.467], [3.15, 10.131, 21.744], [5.835, 7.205, 14.343], [4.961, 0.923, 19.809], [4.901, 5.995, 22.019], [8.967, 9.443, 14.006], [3.964, 2.7, 15.023], [2.743, 7.938, 14.772], [3.293, 8.604, 16.455], [1.43, 9.573, 16.357], [7.397, 3.387, 12.838], [6.152, 3.764, 15.108], [1.989, 10.453, 14.0], [8.46, 8.837, 19.854], [10.066, 0.282, 14.984], [2.835, 4.598, 14.672], [4.252, 0.62, 10.344], [1.153, 10.236, 18.388], [2.598, 7.282, 17.604], [2.466, 8.587, 12.154], [0.378, 7.503, 16.049], [9.147, 8.835, 11.978], [10.006, 6.446, 17.759], [6.554, 1.555, 11.751], [0.562, 7.257, 11.673], [6.419, 1.646, 15.17], [4.576, 9.381, 11.541]]}, "notes_on_the_results": {"known_limit": "Where our DFT code holds a lanthanide's 4f shell in the core, it uses pslibrary's PAW files with an added f projector. That projector was set by agreement with VASP, so a repeat in VASP isn't wholly independent. "}, "run_times": ["melt and quench of 2 cells with the learned potential PET-MAD, 64 runs (165 atoms): 1,990 to 5,839 s each on 4 vCPUs (AMD EPYC, Intel Xeon).", "r²SCAN relaxation in our DFT code, 128 runs (165 atoms): 114 to 1,464 s each on 16 vCPUs (AMD EPYC, Intel Xeon).", "HSE06 single point in our DFT code, 4 runs (165 atoms): 517 to 882 s each on 16 vCPUs (AMD EPYC)."]}